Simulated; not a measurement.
{"formula": "Dy2S3", "space_group": "Pnma", "property": "an insulator's quasiparticle gap, as photoemission measures it", "method": {"name": "G₀W₀, starting from the crystal as relaxed in r²SCAN", "program": "dft", "settings": {"start": "PBE"}, "as_run": ["G₀W₀ from PBE, by the DFT code, on the structure that r²SCAN relaxed in the DFT code, with the screening's full dependence on frequency and without spin–orbit coupling or phonons."], "by_quantity": ["band gap, least direct gap: G₀W₀ from PBE"], "in_general": "One step of many-body perturbation theory corrects a starting functional's band edges for screened exchange and correlation. Excitons, phonons and spin–orbit coupling, which usually lower absorption edges, are left out. Started from r²SCAN it averaged 0.1 eV above 24 simple solids' measured gaps, and started from HSE06 0.3, scattering by 0.2. From r²SCAN, shallow filled d levels left gaps too narrow, by 1.4 eV in CuCl and 0.5 in ZnO, probably partly because our basis is incomplete. The DFT code calculates the quasiparticle levels. Our own scripts extrapolate them in plane waves and k-points, interpolate the corrections onto the crystal's denser bands, and for heavy atoms may estimate spin–orbit coupling from its effect in r²SCAN.", "caveats": ["One step of GW depends on its start. From PBE it usually leaves gaps too narrow, most with shallow filled d levels, or where it more than doubles PBE's gap.", "Our PAW files hold the 4f electrons of Dy in the core, as those of a trivalent ion, so its 4f moments and levels are left out unless a method treats that shell by name."]}, "notes": ["G₀W₀ from PBE, by the DFT code, on the structure that r²SCAN relaxed in the DFT code, with the screening's full dependence on frequency and without spin–orbit coupling or phonons.", "The 4f electrons of Dy are held in the core, so this is the gap between the other bands, and any 4f level inside it is missed. There is no harder PAW file with that core, so every run has the usual one for Dy."], "caution": "Some of these results are doubtful; see the notes after them.", "values": {"band_gap_by_G₀W₀_from_PBE_in_eV": 1.74, "least_direct_gap_by_G₀W₀_from_PBE_in_eV": 1.78, "excess_of_the_least_direct_gap_over_the_band_gap_by_G₀W₀_from_PBE_in_eV": 0.04}, "structure": {"cell": {"a": 7.303, "b": 3.876, "c": 15.158}, "sites": [["Dy", "4c", 0.1392, 0.25, 0.2049], ["Dy", "4c", 0.2661, 0.25, 0.9575], ["S", "4c", 0.0105, 0.25, 0.3927], ["S", "4c", 0.1521, 0.25, 0.7816], ["S", "4c", 0.377, 0.25, 0.5679]], "relaxed_in": "r²SCAN", "starting_structure": "a measured one from the Crystallography Open Database"}, "notes_on_the_results": {"notes": ["Band gap by G₀W₀: 1.74 eV, indirect, from a point near k = (0.4, 0, 0) to Γ. The least direct gap is 1.78 eV, at Γ. Other k-points, in another valley or along a flat band, lie so near an edge in energy that whether the gap is direct is too close to tell. Taken at face value, the valence band is 0.04 eV lower at Γ than at a point near k = (0.4, 0, 0). Here k is in the reciprocal axes of the conventional cell.", "In PBE, G₀W₀'s two edge states lie 0.72 eV apart. With bare exact exchange in place of PBE's exchange and correlation they would lie 7.1 eV apart, so screening takes back 5.3 eV. The quasiparticles' weights Z are 0.76 at the top and 0.80 at the bottom.", "Convergence: 30 k-points, with the screening and the empty bands cut off at 100 eV, give an unconverged 1.52 eV. Extrapolating the mesh, from 20 and 30 points, changes that by +0.01 eV. Extrapolating the basis, by runs with harder PAW files and cutoffs of up to 260 eV on a coarser mesh, and by a remainder that is fitted to higher cutoffs in small cells, changes it by +0.20 eV. An edge lies between the mesh's points, where the correction is interpolated. The numerical error is about ±0.06 eV, mostly from the basis."], "on_the_method": {"caveats": ["An edge lies between the mesh's points, where the correction is interpolated. The numerical error is about ±0.06 eV, mostly from the basis."], "uncertainty_of_the_calculation": {"band gap": "0.06 eV"}}}, "run_times": {"this_calculation": ["G₀W₀@PBE quasiparticle energies with their ground state, 3 runs (20 atoms): from 3.7 min (2 k-points, 2,145 bands, 165 eV screening cutoff) to 17 min (30 k-points, 1,054 bands, 100 eV screening cutoff) on 16 vCPUs (AMD EPYC), summing to 28 min.", "G₀W₀@PBE quasiparticle energies with their ground state, 2 runs (20 atoms, 2 k-points): 3.8 min (1,054 bands, 100 eV screening cutoff) and 6.6 min (1,128 bands, 105 eV screening cutoff) on 4 vCPUs (Intel Xeon).", "G₀W₀@PBE quasiparticle energies with their ground state (20 atoms, 2 k-points, 4,165 bands, 260 eV screening cutoff): 5.9 min on 60 vCPUs (AMD EPYC).", "r²SCAN single point with band energies (20 atoms, 24 k-points, bands at 15 k-points): 32 s on 4 vCPUs (Intel Xeon).", "Together these used 14 vCPU-hours."]}}